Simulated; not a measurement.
{"material": "amorphous SiO₂/largely crystalline HfO₂ with an oxide layer of 50% Sr and 50% Zr", "family": "dipole layers between amorphous silica and largely crystalline hafnia", "design": {"dopant": "Zr", "codopant": "Sr", "share": 50}, "added_cations_1e14_per_cm2": {"Sr": 3.63, "Zr": 3.63}, "method": "Learned potentials made this structure. NEP89 quenched the two films, and PET-MAD relaxed them, and then, with every mass set to 25 u, melted the middle of the stack at 5000 K, held it at 3200 K for 4.5 ps, cooled it to 1400 K in 9 ps and then to 100 K, and relaxed it. r²SCAN at 500 eV (PAW, Γ point, dipole correction) then relaxed it for up to 12 steps, towards 0.12 eV/Å. Atoms tagged 0 stayed where the potentials put them, and those tagged 2 moved as one body. The undoped stacks' and crystalline oxides' values were calculated beforehand in the DFT code, with the same PAW files. A threshold shift is the vacuum step of a blank, which is the same stack with a layer of HfO₂, less this stack's.", "check_against_measurements": "This method missed its check: for six elements, differences between mean shifts were 0.32 V off, where 0.25 was allowed and predicting no change gives 0.44. That supports a large change's direction, and not its size. The other quantities are unchecked. Measured with Sr alone, in other stacks: the most negative of five caps of unknown dose (Kirsch et al., Applied Physics Letters, 2008), whose shifts were 0.25 to 0.6 V in size (Sivasubramani et al., VLSI Symposium 2007). No measured shift was compared for Zr.", "limits": "There is no silicon channel, gate metal or fixed charge, and the layer was put at the interface by hand. The potentials have no explicit long-range electrostatics. PET-MAD's energies favour large dipoles more than r²SCAN's do, so it probably exaggerates differences between layers. The slab's free faces can set its gap. The melt's height is fixed by an assumed volume for each oxide, which the added thickness mostly repeats.", "note": "This is one small glass. Its step scatters from glass to glass by 0.6 to 1.2 V, depending on the layer, so only the mean of many is a prediction. A state's shares are as the DFT code divides it among the atoms, and another division would give other shares.", "zero_of_the_shifts": "The blank only adds HfO₂ to HfO₂, which should shift nothing, yet its vacuum step lies 0.26 ± 0.05 V from that of the stack with no layer, for an unknown cause. So the zero of these shifts is unsure by about that much, and those from the blank were mostly more negative than the measured ones.", "threshold_shift_of_all_cells_V": {"mean": -0.602, "standard_error": 0.078, "cells": 128, "mean_from_the_stack_with_no_layer": -0.338}, "r2SCAN": {"vacuum_step_hafnia_less_silica_eV": -0.441, "slab_gap_eV": 4.031, "highest_filled_state_shares": {"Si": 0.0, "O": 0.95, "Hf": 0.03, "Sr": 0.01, "Zr": 0.0}, "lowest_empty_state_shares": {"Si": 0.0, "O": 0.39, "Hf": 0.59, "Sr": 0.0, "Zr": 0.02}, "threshold_shift_V": -1.472, "largest_force_left_eV_per_angstrom": 0.109, "dopants": {"Sr": {"effective_coordination_number": 5.35, "oxygen_bond_angstrom": 2.552, "share_of_its_oxygens_on_Si": 0.47, "share_of_its_oxygens_on_Hf": 0.74}, "Zr": {"effective_coordination_number": 5.1, "oxygen_bond_angstrom": 2.061, "share_of_its_oxygens_on_Si": 0.57, "share_of_its_oxygens_on_Hf": 0.52}}, "Si_O_Si_bridges": 39, "oxygens_on_one_Si": 18, "O_O_bonds": 0}, "structure_from_the_learned_potentials": {"cell_angstrom": [10.5, 10.5, 29.0], "elements": "Si Si O O O O Si Si O Si Si Si O O Si O O O O O Si Si Si O Si Si O O Si Si O Si O O O O O Si Si O O O O O O O O O O O Si O Si O O O Si O O O Si O O O O O O O O Si Si O O O O O O O O Hf Hf O Hf Hf O O Hf O O Hf Hf O O O Hf O O O O O O O Hf O O Hf Hf Hf Hf O O Hf Hf O O O Hf Hf O O O O O O Hf O O Hf Hf O O O O Hf O O Hf O O O Hf O Hf O O Sr O Sr O O Zr O O Zr O O Zr O Sr O Zr O O Sr", "tags": "01010001011101111101010101100000111011110001101110110101101000011001101012222211222222211221121212121111111222211221222111212212121221111122111111111111111111111111", "positions_angstrom": [[0.085, 1.847, 6.21], [0.988, 8.004, 9.16], [5.733, 1.923, 8.872], [3.212, 3.713, 12.275], [9.48, 2.924, 5.578], [9.494, 8.159, 6.15], [8.336, 3.964, 6.205], [0.692, 8.309, 13.705], [6.788, 7.422, 5.92], [10.087, 2.914, 13.727], [6.924, 1.96, 10.037], [3.782, 2.689, 13.42], [6.843, 3.628, 5.631], [3.653, 7.608, 11.76], [4.842, 7.021, 10.856], [0.672, 1.806, 13.283], [4.643, 5.43, 10.65], [9.995, 8.06, 12.639], [8.656, 5.58, 6.101], [7.64, 8.187, 13.333], [0.212, 9.227, 6.501], [3.325, 4.5, 10.876], [4.4, 2.756, 8.477], [10.167, 4.285, 12.887], [8.275, 7.118, 6.581], [8.766, 7.186, 9.65], [1.365, 8.352, 10.73], [4.267, 8.167, 5.138], [3.259, 9.254, 5.888], [3.869, 7.798, 8.257], [1.657, 8.867, 5.777], [5.261, 3.991, 5.892], [6.892, 0.727, 14.184], [8.328, 5.945, 10.503], [1.655, 7.087, 13.193], [4.216, 2.88, 5.267], [6.19, 7.264, 11.634], [7.616, 1.045, 12.817], [7.791, 4.074, 17.068], [3.459, 3.373, 9.687], [1.594, 2.156, 5.66], [10.28, 0.24, 6.014], [2.362, 7.375, 8.685], [4.864, 7.9, 9.506], [2.548, 9.626, 15.705], [8.092, 7.309, 8.202], [8.317, 1.518, 9.255], [3.49, 1.155, 13.019], [7.095, 3.429, 10.642], [3.715, 9.208, 7.459], [6.737, 6.845, 13.082], [8.524, 8.526, 10.586], [5.203, 6.975, 5.817], [5.804, 6.65, 14.371], [8.313, 3.641, 7.786], [8.78, 10.39, 12.415], [8.653, 8.782, 12.199], [0.012, 2.103, 7.811], [10.325, 6.929, 9.257], [4.516, 6.73, 7.257], [3.172, 1.799, 5.938], [5.078, 5.465, 5.192], [3.427, 1.845, 7.548], [2.105, 5.636, 10.936], [9.889, 3.404, 10.032], [3.462, 0.288, 5.381], [4.916, 3.97, 7.504], [6.742, 1.053, 11.412], [8.566, 2.415, 12.981], [9.313, 2.744, 8.679], [2.124, 7.12, 11.649], [0.502, 9.185, 8.119], [2.184, 0.371, 18.183], [4.249, 4.227, 22.049], [1.772, 2.472, 23.807], [4.582, 5.977, 23.861], [9.831, 2.47, 23.861], [1.773, 5.974, 23.807], [5.807, 9.412, 16.172], [9.352, 4.141, 19.668], [3.139, 9.474, 22.334], [7.021, 9.475, 23.805], [5.726, 7.723, 23.435], [0.475, 4.219, 23.436], [4.249, 0.725, 22.05], [1.721, 7.724, 21.848], [0.474, 7.72, 23.435], [7.308, 7.666, 18.556], [10.183, 0.518, 18.264], [0.477, 0.72, 23.437], [8.39, 9.473, 22.334], [7.094, 2.999, 16.074], [0.535, 9.004, 19.712], [9.501, 0.721, 22.049], [4.111, 0.836, 19.062], [6.972, 7.72, 21.848], [0.521, 0.667, 15.799], [1.772, 9.472, 23.807], [1.839, 7.768, 17.662], [7.023, 5.976, 23.808], [2.969, 2.685, 14.887], [4.237, 7.807, 18.732], [5.608, 4.199, 19.798], [2.74, 5.934, 20.264], [4.569, 1.505, 17.189], [2.398, 7.812, 19.554], [2.031, 4.079, 19.554], [3.138, 5.976, 22.334], [5.724, 0.723, 23.436], [4.581, 9.473, 23.861], [7.019, 2.472, 23.806], [0.857, 9.424, 17.006], [2.107, 0.611, 14.484], [9.832, 5.971, 23.859], [1.721, 4.223, 21.851], [5.563, 6.028, 20.364], [8.388, 2.47, 22.335], [8.389, 5.971, 22.334], [4.579, 2.476, 23.862], [1.332, 9.725, 13.222], [0.397, 2.686, 19.754], [7.448, 0.757, 17.66], [9.499, 4.219, 22.05], [8.282, 9.538, 20.234], [3.139, 2.475, 22.334], [6.971, 0.722, 21.849], [8.31, 2.452, 20.258], [5.724, 4.224, 23.437], [6.176, 0.785, 16.162], [6.969, 4.225, 21.851], [9.253, 3.609, 17.663], [1.722, 0.725, 21.849], [9.5, 7.722, 22.047], [5.865, 7.907, 19.814], [5.171, 4.885, 16.219], [0.444, 5.249, 19.033], [7.262, 0.782, 19.612], [10.072, 3.139, 15.312], [4.25, 7.725, 22.047], [9.831, 9.471, 23.86], [1.064, 0.538, 19.817], [8.73, 6.009, 20.251], [3.482, 3.88, 16.563], [2.984, 9.705, 20.252], [3.957, 4.167, 18.648], [0.341, 5.853, 16.508], [7.157, 4.363, 18.55], [7.681, 7.958, 16.134], [2.584, 5.46, 16.065], [1.737, 3.269, 17.559], [9.196, 7.906, 19.409], [2.918, 2.183, 20.169], [0.234, 8.199, 15.231], [6.387, 4.551, 14.759], [7.474, 5.386, 13.04], [7.973, 5.386, 16.124], [8.683, 4.309, 11.491], [9.71, 8.129, 17.528], [3.964, 7.59, 16.2], [5.604, 10.027, 19.586], [0.142, 2.138, 17.111], [5.629, 2.105, 19.762], [5.275, 3.213, 13.764], [0.579, 0.575, 11.33]]}, "structure_after_r2SCAN": {"cell_angstrom": [10.5, 10.5, 29.0], "elements": "Si Si O O O O Si Si O Si Si Si O O Si O O O O O Si Si Si O Si Si O O Si Si O Si O O O O O Si Si O O O O O O O O O O O Si O Si O O O Si O O O Si O O O O O O O O Si Si O O O O O O O O Hf Hf O Hf Hf O O Hf O O Hf Hf O O O Hf O O O O O O O Hf O O Hf Hf Hf Hf O O Hf Hf O O O Hf Hf O O O O O O Hf O O Hf Hf O O O O Hf O O Hf O O O Hf O Hf O O Sr O Sr O O Zr O O Zr O O Zr O Sr O Zr O O Sr", "tags": "01010001011101111101010101100000111011110001101110110101101000011001101012222211222222211221121212121111111222211221222111212212121221111122111111111111111111111111", "positions_angstrom": [[0.085, 1.847, 6.21], [0.991, 8.002, 9.156], [5.733, 1.923, 8.872], [3.211, 3.719, 12.221], [9.48, 2.924, 5.578], [9.494, 8.159, 6.15], [8.336, 3.964, 6.205], [0.637, 8.344, 13.6], [6.788, 7.422, 5.92], [10.118, 2.932, 13.64], [6.932, 1.966, 10.016], [3.798, 2.65, 13.314], [6.843, 3.628, 5.631], [3.663, 7.602, 11.743], [4.843, 7.029, 10.818], [0.703, 1.851, 13.152], [4.623, 5.446, 10.577], [9.965, 8.004, 12.528], [8.656, 5.58, 6.101], [7.624, 8.23, 13.25], [0.212, 9.227, 6.501], [3.311, 4.517, 10.837], [4.4, 2.756, 8.477], [10.177, 4.326, 12.833], [8.275, 7.118, 6.581], [8.784, 7.201, 9.632], [1.372, 8.354, 10.712], [4.267, 8.167, 5.138], [3.259, 9.254, 5.888], [3.869, 7.798, 8.257], [1.657, 8.867, 5.777], [5.261, 3.991, 5.892], [6.933, 0.706, 14.113], [8.353, 5.969, 10.49], [1.654, 7.136, 13.173], [4.216, 2.88, 5.267], [6.214, 7.245, 11.553], [7.655, 1.05, 12.758], [7.706, 4.016, 16.944], [3.439, 3.381, 9.654], [1.594, 2.156, 5.66], [10.28, 0.24, 6.014], [2.362, 7.375, 8.685], [4.864, 7.938, 9.492], [2.462, 9.561, 15.53], [8.092, 7.309, 8.202], [8.324, 1.517, 9.237], [3.494, 1.123, 12.896], [7.107, 3.444, 10.596], [3.715, 9.208, 7.459], [6.747, 6.868, 13.013], [8.529, 8.568, 10.509], [5.203, 6.975, 5.817], [5.789, 6.667, 14.277], [8.313, 3.641, 7.786], [8.82, 10.404, 12.347], [8.656, 8.804, 12.122], [0.012, 2.103, 7.811], [10.337, 6.922, 9.227], [4.516, 6.73, 7.257], [3.172, 1.799, 5.938], [5.078, 5.465, 5.192], [3.427, 1.845, 7.548], [2.095, 5.65, 10.918], [9.902, 3.395, 10.026], [3.462, 0.288, 5.381], [4.916, 3.97, 7.504], [6.757, 1.056, 11.376], [8.598, 2.423, 12.904], [9.313, 2.744, 8.679], [2.13, 7.131, 11.631], [0.502, 9.185, 8.119], [2.053, 0.362, 18.007], [4.082, 4.153, 21.883], [1.605, 2.398, 23.641], [4.414, 5.902, 23.695], [9.664, 2.395, 23.696], [1.605, 5.9, 23.642], [5.69, 9.405, 16.026], [9.234, 4.066, 19.522], [2.971, 9.399, 22.168], [6.854, 9.401, 23.64], [5.559, 7.648, 23.27], [0.307, 4.145, 23.271], [4.081, 0.65, 21.884], [1.554, 7.65, 21.682], [0.306, 7.646, 23.27], [7.174, 7.598, 18.396], [10.075, 0.404, 18.07], [0.31, 0.646, 23.271], [8.222, 9.398, 22.168], [6.989, 2.974, 15.938], [0.394, 8.921, 19.566], [9.334, 0.647, 21.883], [3.981, 0.785, 18.906], [6.804, 7.646, 21.683], [0.484, 0.662, 15.648], [1.605, 9.398, 23.641], [1.719, 7.74, 17.492], [6.856, 5.901, 23.642], [2.988, 2.648, 14.771], [4.104, 7.748, 18.577], [5.516, 4.135, 19.674], [2.588, 5.87, 20.095], [4.466, 1.477, 17.046], [2.267, 7.745, 19.378], [1.918, 4.015, 19.389], [2.97, 5.902, 22.168], [5.556, 0.649, 23.27], [4.413, 9.399, 23.695], [6.852, 2.398, 23.64], [0.727, 9.381, 16.841], [2.086, 0.59, 14.367], [9.664, 5.896, 23.693], [1.554, 4.149, 21.685], [5.415, 5.968, 20.213], [8.221, 2.396, 22.169], [8.221, 5.897, 22.168], [4.411, 2.402, 23.696], [1.234, 9.764, 13.093], [0.271, 2.591, 19.544], [7.345, 0.709, 17.518], [9.332, 4.145, 21.884], [8.132, 9.466, 20.07], [2.971, 2.401, 22.168], [6.804, 0.648, 21.684], [8.172, 2.38, 20.097], [5.556, 4.15, 23.272], [6.081, 0.767, 16.03], [6.801, 4.15, 21.685], [9.138, 3.496, 17.531], [1.554, 0.651, 21.683], [9.332, 7.648, 21.881], [5.736, 7.841, 19.651], [5.082, 4.876, 16.06], [0.313, 5.166, 18.861], [7.115, 0.711, 19.463], [10.086, 3.142, 15.222], [4.082, 7.651, 21.882], [9.664, 9.396, 23.695], [0.944, 0.453, 19.659], [8.598, 5.932, 20.095], [3.404, 3.867, 16.443], [2.825, 9.657, 20.073], [3.86, 4.113, 18.521], [0.226, 5.809, 16.334], [7.052, 4.307, 18.411], [7.577, 7.963, 16.016], [2.482, 5.424, 15.933], [1.669, 3.231, 17.409], [9.068, 7.83, 19.26], [2.77, 2.111, 20.016], [0.09, 8.246, 15.096], [6.332, 4.548, 14.646], [7.492, 5.414, 12.993], [7.914, 5.334, 16.015], [8.682, 4.329, 11.474], [9.594, 8.052, 17.388], [3.867, 7.565, 16.045], [5.46, 9.963, 19.415], [0.088, 2.079, 17.011], [5.491, 2.04, 19.618], [5.301, 3.165, 13.613], [0.583, 0.65, 11.185]]}, "run_times": ["melt and quench of 2 cells with the learned potential PET-MAD, 64 runs (164 atoms): 3,184 to 4,962 s each on 4 vCPUs (AMD EPYC, Intel Xeon).", "r²SCAN relaxation, 128 runs (164 atoms): 120 to 1,260 s each on 16 vCPUs (AMD EPYC, Intel Xeon).", "HSE06 single point, 4 runs (164 atoms): 461 to 1,024 s each on 16 vCPUs (AMD EPYC, Intel Xeon)."]}